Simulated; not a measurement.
{"formula": "C12H8Br2N2O2Ru", "space_group": "Pc", "property": "relaxed structure and formation energy", "method": {"name": "r²SCAN+rVV10", "program": "dft", "known_error": "On molecular and organic crystals with hydrogen in our tests, none with a Hubbard U, it put 14 formation energies 0.1 eV per atom below their measured enthalpies, and made volumes 5% too small, on average. Its competing phases and elements may have used any of our builds. Put on one zero, their energies agreed within 0.13 meV per atom in nine of ten, but about one magnetic run in fifty ended in another state."}, "notes": ["The hull is built from a list of measured and predicted phases of these elements, in the same method. Most of those were relaxed by a learned potential and then loosely by DFT, which in a few left the potential's cell as it was.", "In our tests the cohesive energies of 22 transition metals missed by 0.4 eV per atom on average, and a compound carries its elements' errors in proportion.", "The formation energy leaves out zero-point energy, which matters with so much hydrogen.", "The cohesive energy is relative to free atoms, and not to free molecules.", "An organic compound can lie far above the hull and still keep, since its bonds change only over high barriers.", "The groups are judged by their atoms' distances, and leave out bonds to metals.", "A label such as N1 counts that element's sites, in the structure's order.", "The formation energy is relative to N₂ molecules, H₂ molecules, hcp Ru, graphite, O₂ molecules and solid Br₂.", "Our list of phases has no other structure of this formula, so none was compared.", "In a crystal of molecules, the gap in r²SCAN+rVV10 was typically 35 to 45% narrower than by G₀W₀ in our tests."], "structure": {"cell": {"a": 8.26, "b": 6.865, "c": 13.265, "beta": 113.8}, "sites": [["N", "2a", 0, 0.0612, 0], ["N", "2a", 0.0081, 0.3945, 0.9012], ["H", "2a", 0.1348, 0.1673, 0.6011], ["H", "2a", 0.1542, 0.3859, 0.3707], ["H", "2a", 0.5572, 0.1115, 0.875], ["H", "2a", 0.5633, 0.3712, 0.8038], ["H", "2a", 0.5689, 0.1948, 0.472], ["H", "2a", 0.5904, 0.3198, 0.2213], ["H", "2a", 0.8677, 0.3392, 0.5901], ["H", "2a", 0.8964, 0.1951, 0.2527], ["Ru", "2a", 0.2239, 0.221, 0.0055], ["C", "2a", 0.0057, 0.1071, 0.5524], ["C", "2a", 0.0222, 0.4374, 0.3544], ["C", "2a", 0.3913, 0.0473, 0.0971], ["C", "2a", 0.405, 0.375, 1.0004], ["C", "2a", 0.6843, 0.0498, 0.9264], ["C", "2a", 0.6933, 0.4259, 0.8178], ["C", "2a", 0.6909, 0.1235, 0.4813], ["C", "2a", 0.7091, 0.3997, 0.2702], ["C", "2a", 0.8409, 0.1406, 0.9374], ["C", "2a", 0.8452, 0.3247, 0.8832], ["C", "2a", 0.8543, 0.2034, 0.5458], ["C", "2a", 0.8758, 0.3305, 0.2877], ["O", "2a", 0.4928, 0.0625, 0.653], ["O", "2a", 0.5182, 0.4684, 0.9972], ["Br", "2a", 0.2056, 0.0388, 0.8348], ["Br", "2a", 0.2145, 0.4174, 0.1657]], "relaxed_in": "r²SCAN+rVV10", "before_relaxation": {"source": "a measured one from the Crystallography Open Database", "space_group": "Pc", "cell": {"a": 8.363, "b": 6.927, "c": 13.483, "beta": 113.61}, "sites": [["N", "2a", 0, 0.0626, 0], ["N", "2a", 0.0056, 0.3905, 0.8994], ["H", "2a", 0.1161, 0.1565, 0.596], ["H", "2a", 0.131, 0.394, 0.3645], ["H", "2a", 0.5777, 0.1002, 0.882], ["H", "2a", 0.5824, 0.3688, 0.8044], ["H", "2a", 0.5904, 0.189, 0.4735], ["H", "2a", 0.6079, 0.3398, 0.2252], ["H", "2a", 0.865, 0.3168, 0.5855], ["H", "2a", 0.8861, 0.2241, 0.2513], ["Ru", "2a", 0.2178, 0.2216, 0.0028], ["C", "2a", 0.0054, 0.1032, 0.5525], ["C", "2a", 0.0182, 0.4428, 0.3518], ["C", "2a", 0.3892, 0.0515, 0.0966], ["C", "2a", 0.3983, 0.3798, 0.9953], ["C", "2a", 0.6876, 0.046, 0.9264], ["C", "2a", 0.6942, 0.4193, 0.8163], ["C", "2a", 0.6947, 0.1245, 0.4807], ["C", "2a", 0.7094, 0.4098, 0.2689], ["C", "2a", 0.8408, 0.1392, 0.9365], ["C", "2a", 0.8445, 0.3216, 0.8818], ["C", "2a", 0.8565, 0.2008, 0.5461], ["C", "2a", 0.8736, 0.34, 0.2852], ["O", "2a", 0.488, 0.0496, 0.65], ["O", "2a", 0.5045, 0.4679, 0.9916], ["Br", "2a", 0.206, 0.0338, 0.8378], ["Br", "2a", 0.2129, 0.4205, 0.1613]]}}, "values": {"formation_energy_eV_per_atom": -0.218, "energy_above_hull_meV_per_atom": 202, "cohesive_energy_eV_per_atom": 5.26, "band_gap_eV": 2.22, "gap_is_direct": false, "least_direct_gap_eV": 2.31, "density_g_per_cm3": 2.28, "volume_Å3_per_atom": 12.75, "magnetic_order": "none", "covalent_groups_of_non_metals_per_formula_unit": {"C10H8N2": 1, "CO": 2}, "dimensions_of_bonding": 0, "is_polar": true, "nearest_neighbours_Å": {"H–C": 1.08, "C–O": 1.15, "N–C": 1.34, "Ru–C": 1.86, "Ru–Br": 2.54}, "neighbours": {"N1 and N2": "2 C at 1.34 to 1.36 Å (119° apart) and 1 Ru at 2.13 Å", "H1, H2, H3, H4, H5, H6, H7 and H8": "1 C at 1.08 Å", "Ru": "2 C at 1.86 Å (90° apart), 2 N at 2.13 Å and 2 Br at 2.54 Å [RuC₂N₂Br₂ octahedron, angles 77 to 98°]", "C1 and C2": "1 H at 1.08 Å, 1 N at 1.34 Å and 1 C at 1.39 Å (N–C–C 122°)", "C3 and C4": "1 O at 1.15 Å and 1 Ru at 1.86 Å (O–C–Ru 179°)", "C5, C6, C7, C8, C11 and C12": "1 H at 1.08 Å and 2 C at 1.38 to 1.39 Å (C–C–C 119 to 120°)", "C9 and C10": "1 N at 1.35 to 1.36 Å and 2 C at 1.39 to 1.46 Å", "O1 and O2": "1 C at 1.15 Å", "Br1 and Br2": "1 Ru at 2.54 Å"}, "lowest_mixture_of_other_formulas": [{"formula": "NH4Br", "space_group": "P-43m", "share_of_atoms": 0.444, "formation_energy_eV_per_atom": -0.6, "structure_is_from": "the Materials Project"}, {"formula": "C", "share_of_atoms": 0.407}, {"formula": "CO2", "space_group": "Pa-3", "share_of_atoms": 0.111, "formation_energy_eV_per_atom": -1.384, "structure_is_from": "the Materials Project"}, {"formula": "Ru", "share_of_atoms": 0.037}], "energy_above_that_mixture_meV_per_atom": 202}, "measured": ["Measured at 100 K: a = 8.363 Å, b = 6.927 Å, c = 13.483 Å and β = 113.61° (Ding et al., CrystEngComm, 2016; COD 7224183). The relaxed volume is 3.8% smaller. In the measured cell, the relaxed fractional coordinates put every atom but H within 0.10 Å of its measured place, and every H within 0.22 Å. A measured place of H is often rough, above all where it was found with X-rays, which hardly see H and put it too near the atom that it is bonded to. One C atom's nearest O in the measured crystal lies at 1.10 Å, and in the relaxed one those two lie 1.15 Å apart. Either the calculation or the measurement may be at fault, since published coordinates are often much less sure than the cell."], "notes_on_the_results": {"notes": ["DFT reaches this structure both by itself and after a learned potential has taken the relaxation's first steps. No distortion of lower symmetry was looked for, except any that an order of spins or orbitals brings, so the crystal may be unstable against one.", "The strongest bonds, judged by their lengths, form separate RuC₁₂O₂N₂H₈Br₂ groups, and the shortest contact between those is H–O at 2.40 Å. Between atoms other than H it is C–O at 3.19 Å.", "No moments survive from a start with parallel spins.", "The band gap is indirect, from Γ to the zone-boundary point k = (0.5, 0.5, 0). The least direct gap lies at the zone-boundary point k = (0.5, 0.5, 0). Here k is in the reciprocal axes of the conventional cell."]}, "run_times": {"relaxation_and_ground_state": ["The learned potential PET-MAD, first guess at the structure, which DFT may not use (54 atoms): 31 s on 4 vCPUs (Intel Xeon).", "r²SCAN+rVV10 single point, 2 runs (54 atoms, spin-polarised): 21 s (18 k-points) and 25 s (12 k-points) on 16 vCPUs (Intel Xeon).", "r²SCAN+rVV10 relaxation, 3 runs (54 atoms): from 35 s (12 k-points, 8 steps) to 40 s (60 k-points, 2 steps) on 16 vCPUs (Intel Xeon), summing to 1.9 min.", "r²SCAN+rVV10 single point with band energies, 2 runs (54 atoms, 18 k-points): 40 s (bands at 41 k-points) and 61 s (bands at 45 k-points) on 16 vCPUs (Intel Xeon).", "Together these used 71 vCPU-minutes."]}}